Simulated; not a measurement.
{"formula": "Zr6IrIn2", "space_group": "P-62m", "property": "electric field gradients and quadrupole couplings", "method": {"name": "r²SCAN", "program": "dft", "known_error": "These runs use the DFT code's usual PAW data, as the ground state did."}, "notes": ["The gradients are for atoms at rest. Vzz is the tensor's principal value of largest size. A coupling is the size of eQVzz/h, for the isotope's tabulated quadrupole moment Q (Stone, IAEA, INDC(NDS)-0833, 2021). A site's number counts its element's sites in the structure's order.", "Spin–orbit coupling is left out, which can move the gradients at and beside Ir and In. In our tests it moved some heavy elements' by next to nothing, and Bi's in Bi₂Se₃ by over half.", "The gradients are those of the magnetic state, whose order, uneven filling of the orbitals or slight distortion can give a site a gradient or an asymmetry that the structure's symmetry forbids. Where it makes a site's atoms differ, the largest is given. An NQR line leaves out the hyperfine field of that order, which would split it."], "caution": "Some of these results are doubtful; see the notes after them.", "values": {"sites": {"Zr1": {"Vzz_1e21_V_per_m2": -8.48, "asymmetry": 0.48, "isotope": "91Zr", "quadrupole_coupling_size_MHz": 36.1, "highest_NQR_line_MHz": 10.4}, "Zr2": {"Vzz_1e21_V_per_m2": 2.2, "asymmetry": 0.29, "isotope": "91Zr", "quadrupole_coupling_size_MHz": 9.37, "highest_NQR_line_MHz": 2.76}, "Ir": {"Vzz_1e21_V_per_m2": 49.5, "asymmetry": 0.0, "Vzz_axis": "along c", "isotope": "191Ir", "quadrupole_coupling_size_MHz": 977, "highest_NQR_line_MHz": 489}, "In": {"Vzz_1e21_V_per_m2": 17.2, "asymmetry": 0.0, "isotope": "115In", "quadrupole_coupling_size_MHz": 322, "highest_NQR_line_MHz": 53.6}}}, "structure": {"cell": {"a": 8.176, "c": 3.446}, "sites": [["Zr", "3f", 0.3927, 0, 0], ["Zr", "3g", 0.7486, 0, 0.5], ["Ir", "1a", 0, 0, 0], ["In", "2d", "1/3", "2/3", 0.5]], "relaxed_in": "r²SCAN", "starting_structure": "a guess, made by putting other elements into a known structure and scaling its cell"}, "ground_state": {"method": "r²SCAN", "program": "dft", "energy_above_hull_meV_per_atom": 15, "magnetic_order": "ferromagnetic", "kind_of_order_is_decided_in_this_method": false}, "notes_on_the_results": {"notes": ["By Löwdin's projections in the DFT code, Ir's d orbitals hold 7.92 electrons, and dxy + dx²−y² − (dxz + dyz)/2 − dz² is −0.02, with z along the axis of Vzz. These counts move charge from anions to cations, so they compare only between sites with like neighbours, and to about 0.03 electron. A positive imbalance makes Vzz more positive, but uneven p orbitals, which aren't counted, often outweigh it.", "The gradient at Ir is less sure than the known error says.", "At Zr1, Zr2 and In, a coarser mesh of k-points may change the gradient by up to a quarter, or by 0.04 × 10²¹ V/m² where it is small.", "The remaining notes are on the crystal's structure and ground state.", "The magnetic order is undecided, since the lowest states are too close to rank with confidence. DFT often gives a metal weak moments that the real one lacks, so this one's may not be real."]}, "run_times": {"this_property": ["r²SCAN single point with electric field gradients (9 atoms, 2,400 k-points, spin-polarised): 7.1 min on 4 vCPUs (Intel Xeon).", "r²SCAN single point with electric field gradients on a coarser k-mesh as a check (9 atoms, 1,152 k-points, spin-polarised): 8.2 min on 4 vCPUs (Intel Xeon).", "r²SCAN single point (9 atoms, 504 k-points, spin-polarised): 2.0 min on 4 vCPUs (AMD EPYC).", "Together these used 69 vCPU-minutes."]}}